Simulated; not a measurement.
{"formula": "Rb6AuI2Br3", "space_group": "C2/m", "property": "effective masses", "method": {"name": "r²SCAN+rVV10 without spin–orbit coupling or phonons, as the bare bands' conductivity masses, averaged over each edge's carriers at 300 K", "program": "The DFT code and BoltzTraP2 26.3.1", "known_error": "We have no test on bands as narrow as its holes', whose masses depend strongly on the functional, and whose real carriers often hop as small polarons, while in our tests the electrons' masses of 12 semiconductors were 8% off HSE06's."}, "notes": ["A carrier's mass is the harmonic mean over directions.", "The distance to the next band is the least at one k-point, among the states within 0.1 eV of the edge.", "Spin–orbit coupling on its heavy atoms can change the masses markedly.", "Values are capped at 50 mₑ. A heavier mass is only rough, and the interpolation's noise can make it far too light.", "Coordinates of k are in the reciprocal axes of the conventional cell.", "The remaining notes are on the crystal's structure and ground state.", "In our tests on compounds of Rh, Ir, Pd, Pt or Au with oxygen or a halogen, the gap in r²SCAN+rVV10 was typically 30 to 50% narrower than HSE06's, which may itself be too wide."], "values": {"electron_mass_mₑ": 1.0, "electron_masses_by_direction_mₑ": {"along b": 0.47, "along c": 1.2, "normal to the bc plane": 21}, "electron_density_of_states_mass_mₑ": 2.2, "effective_density_of_conduction_states_at_300_K_per_cm3": 8.3e+19, "conduction_bottom_at": "zone-boundary point k = (0, 0, 0.5)", "distance_to_the_next_conduction_band_eV": 0.35, "hole_mass_mₑ": 5.7, "hole_masses_by_direction_mₑ": {"along b": 1.9, "at 17° from [101]": "over 50", "at 24° from [10−1]": "over 50"}, "hole_density_of_states_mass_mₑ": 7.7, "effective_density_of_valence_states_at_300_K_per_cm3": 5.4e+20, "valence_top_at": "zone-boundary point k = (0.5, 0.5, −0.5)", "distance_to_the_next_valence_band_eV": 0.57}, "structure": {"cell": {"a": 21.619, "b": 4.945, "c": 9.93, "beta": 103.62}, "sites": [["Rb", "4i", 0.1625, 0, 0.5937], ["Rb", "4i", 0.1664, 0, 0.0706], ["Rb", "4i", 0.4954, 0, 0.2489], ["Au", "2a", 0, 0, 0], ["I", "4i", 0.3341, 0, 0.668], ["Br", "2c", 0, 0, 0.5], ["Br", "4i", 0.332, 0, 0.1653]], "relaxed_in": "r²SCAN+rVV10", "starting_structure": "a calculated one from the Alexandria database"}, "ground_state": {"method": "r²SCAN+rVV10", "program": "dft", "energy_above_hull_meV_per_atom": 27, "magnetic_order": "none"}, "notes_on_the_results": {"notes": ["Holes, whose edge lies at the zone-boundary point k = (0.5, 0.5, −0.5): 1.93 mₑ along b, 110 at 17° from [101] and 440 at 24° from [10−1], with a harmonic mean of 5.68. Their density-of-states mass, with all bands and valleys, is 7.73 mₑ. At the edge's own wavevector, the next band lies 0.72 eV lower. Among the states within 0.1 eV of the edge, that vertical distance falls to about 0.57 eV."]}, "run_times": {"this_property": ["r²SCAN+rVV10 single point with band energies, 5 runs (12 atoms, 24 k-points): from 8 s (bands at 36 k-points) to 42 s (bands at 320 k-points) on 16 vCPUs (Intel Xeon), summing to 2.0 min.", "r²SCAN+rVV10 single point with band energies (12 atoms, 24 k-points, bands at 1 k-point): 10 s on 4 vCPUs (Intel Xeon).", "BoltzTraP2, band interpolation and Boltzmann transport (12 atoms, 3 bands, 515 irreducible k-points): 4 s on 4 vCPUs (AMD EPYC).", "Together these used 33 vCPU-minutes."]}}